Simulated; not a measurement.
{"formula": "Y3Al5O12", "space_group": "Ia-3d", "property": "lattice thermal conductivity", "of": {"temperature_K": 600}, "method": {"name": "the phonons' Boltzmann equation with three-phonon, four-phonon and isotope scattering, and wave-like tunnelling between branches, on forces from r²SCAN", "program": "The DFT code, phono3py 4.13 and FourPhonon 1.3, with our own scripts for the force constants", "known_error": "In our test of r²SCAN near 300 K on 44 crystals that are bonded in three dimensions, it lay typically 13% above single crystals' measured values and 50% above polycrystals', and one in ten was off by a factor of 2."}, "notes": ["The conductivity is a mean over directions, for the perfect lattice as it is at 0 K, whether or not that survives to this temperature.", "The force constants were fitted to the forces in 18 randomly displaced supercells, with Born charges found by perturbation theory with r²SCAN.", "The strongest bonds set the cubic forces' share, which says little of a loosely held atom.", "The carriers' medians are weighted by the heat that each mode carries, and that of the free path needn't be the product of the other two. These medians follow whichever modes still carry the heat, so more scattering can raise them.", "Branches are counted from the lowest at each wavevector.", "The phonons' mesh has 125 wavevectors, and a listed mode's share of the heat is that of all its equivalent wavevectors together. The modes nearest Γ also stand for the longer waves that the mesh misses, so their shares, and those of the lowest frequencies, depend on the mesh.", "Tunnelling between branches is in the conductivity, and is left out of the shares of the heat and of the medians. Tunnelling isn't calculated again for any figure in grains, with one isotope or without four-phonon scattering.", "The grains' walls are taken to scatter every phonon.", "Wavevectors q are in the reciprocal axes of the conventional cell.", "The remaining notes are on the crystal's structure and ground state.", "The gap in r²SCAN is typically 20 to 30% too narrow, by our tests."], "structure": {"cell": {"a": 12.01}, "sites": [["Y", "24c", 0.125, 0, 0.25], ["Al", "16a", 0, 0, 0], ["Al", "24d", 0.375, 0, 0.25], ["O", "96h", 0.0307, 0.0504, 0.6489]], "relaxed_in": "r²SCAN", "starting_structure": "a measured one from the Crystallography Open Database"}, "values": {"conductivity_W_per_m_K": 5.1, "isotopically_pure_conductivity_W_per_m_K": 5.1, "conductivity_in_100_nm_grains_W_per_m_K": 3.5, "lattice_thermal_diffusivity_mm2_per_s": 1.5, "isochoric_heat_capacity_MJ_per_m3_K": 3.45, "heat_carriers": {"median_free_path_nm": 71, "median_speed_km_per_s": 4.7, "median_lifetime_ps": 11, "percent_of_heat_capacity_that_carries_half_the_heat": 0.18}, "frequency_below_which_heat_is_carried_cm-1": {"50%": 66, "90%": 195}, "percent_of_heat_by_frequency_cm-1": {"0 to 50": 30, "50 to 100": 50, "100 to 150": 8, "150 to 200": 3, "200 to 250": 2, "250 to 300": 1, "300 to 350": 1, "over 350": 5}, "percent_of_heat_by_branch": {"1": 20, "2": 37, "3": 26, "4": 1, "5": 0, "6": 0, "7 to 240": 14}, "modes_that_carry_the_most_heat": [{"branch": 2, "at": "q = (1/5, 1/5, 0)", "equivalent_wavevectors": 12, "frequency_cm-1": 39, "speed_km_per_s": 4.8, "lifetime_ps": 40, "percent_of_heat": 21.0}, {"branch": 3, "at": "q = (1/5, 1/5, 0)", "equivalent_wavevectors": 12, "frequency_cm-1": 67, "speed_km_per_s": 8.2, "lifetime_ps": 13, "percent_of_heat": 19.6}, {"branch": 1, "at": "q = (1/5, 1/5, 0)", "equivalent_wavevectors": 12, "frequency_cm-1": 39, "speed_km_per_s": 4.8, "lifetime_ps": 17, "percent_of_heat": 8.5}, {"branch": 2, "at": "q = (2/5, 1/5, 1/5)", "equivalent_wavevectors": 24, "frequency_cm-1": 66, "speed_km_per_s": 4.5, "lifetime_ps": 8.6, "percent_of_heat": 5.6}, {"branch": 1, "at": "q = (2/5, 1/5, 1/5)", "equivalent_wavevectors": 24, "frequency_cm-1": 66, "speed_km_per_s": 4.5, "lifetime_ps": 6.0, "percent_of_heat": 4.0}, {"branch": 1, "at": "q = (2/5, 0, 0)", "equivalent_wavevectors": 6, "frequency_cm-1": 54, "speed_km_per_s": 4.6, "lifetime_ps": 19, "percent_of_heat": 3.7}, {"branch": 2, "at": "q = (2/5, 0, 0)", "equivalent_wavevectors": 6, "frequency_cm-1": 54, "speed_km_per_s": 4.6, "lifetime_ps": 19, "percent_of_heat": 3.7}, {"branch": 3, "at": "q = (2/5, 1/5, 1/5)", "equivalent_wavevectors": 24, "frequency_cm-1": 110, "speed_km_per_s": 6.0, "lifetime_ps": 3.0, "percent_of_heat": 3.5}], "heat_capacity_weighted_anharmonic_linewidth_percent_of_frequency": 2.8, "cubic_forces_at_classical_thermal_displacements_percent_of_harmonic": 18, "four_phonon_percent_of_heat_carrying_phonons_scattering": 5, "tunnelling_percent_of_conductivity": 27}, "measured": ["The measured thermal conductivity of the lattice is 11.49 W/(m K), at 298 K, by laser flash, on a single crystal (Hofmeister, 2006).", "Defects scatter too, so a real sample's value tends to lie below a perfect crystal's."], "ground_state": {"method": "r²SCAN", "program": "dft", "energy_above_hull_meV_per_atom": 0, "magnetic_order": "none"}, "notes_on_the_results": {"notes": ["The conductivity would be 4% higher without four-phonon scattering, and unchanged in the relaxation-time approximation.", "Our own correction for the longest sound waves, which phono3py's mesh samples poorly, gives 18% of the conductivity.", "A separate calculation of its harmonic spectrum, by frozen waves, found no imaginary mode at its own wavevectors."]}, "run_times": {"this_property": ["Drawing of randomly displaced supercells: 5 s on 4 vCPUs (AMD EPYC).", "r²SCAN single point, 12 runs: from 47 s (320 atoms, 1 k-point) to 28 min (400 atoms, 2 k-points) on 16 vCPUs (Intel Xeon), summing to 79 min.", "r²SCAN single point, 9 runs: from 4 s (240 atoms, 2 k-points) to 10 s (400 atoms, 2 k-points) on one H100 GPU, summing to 59 s.", "r²SCAN single point (320 atoms, 1 k-point): 8.7 min on 4 vCPUs (Intel Xeon 6975P-C).", "r²SCAN DFPT permittivity and Born charges with their ground state (80 atoms, 3×3×3 k-mesh): 3.0 min on 16 vCPUs (Intel Xeon).", "phono3py and FourPhonon, phonon Boltzmann transport with three-phonon scattering and randomly sampled four-phonon processes, after a fit of force constants to given forces (80 atoms, 125 three-phonon q-points): 11 min on 32 vCPUs (Intel Xeon).", "Together these used 28 vCPU-hours and 59 s of an H100."]}}